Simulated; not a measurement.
{"formula": "Mg2P2Se6", "space_group": "R-3", "property": "lattice thermal conductivity", "of": {"temperature_K": 300}, "method": {"name": "the phonons' Boltzmann equation with three-phonon, four-phonon and isotope scattering, and wave-like tunnelling between branches, on forces from r²SCAN+rVV10", "program": "The DFT code, phono3py 4.13 and FourPhonon 1.3, with our own scripts for the force constants", "known_error": "In our test of r²SCAN+rVV10 near 300 K on 14 crystals of layers or chains, and none of molecules, it was typically a factor of 1.4 from the measured value, and mostly too high."}, "notes": ["The conductivity is a mean over directions, for the perfect lattice as it is at 0 K, whether or not that survives to this temperature.", "The force constants were fitted to the forces in 142 randomly displaced supercells, with Born charges found by perturbation theory with r²SCAN.", "Across weak bonds the value is the least sure: in three layered crystals, other random supercells moved it by 11 to 24%, and the ratio of the best direction to the worst by up to 37%.", "The strongest bonds set the cubic forces' share, which says little of a loosely held atom.", "The carriers' medians are weighted by the heat that each mode carries, and that of the free path needn't be the product of the other two. These medians follow whichever modes still carry the heat, so more scattering can raise them.", "The carriers' speed along a direction is only its part that way, and the figures that name no direction are of the mean.", "Branches are counted from the lowest at each wavevector.", "The phonons' mesh has 1,089 wavevectors, and a listed mode's share of the heat is that of all its equivalent wavevectors together. The modes nearest Γ also stand for the longer waves that the mesh misses, so their shares, and those of the lowest frequencies, depend on the mesh.", "Tunnelling between branches is in the conductivity, and is left out of the shares of the heat and of the medians.", "The grains' walls are taken to scatter every phonon. The values by axis within one grain have the bulk crystal's tunnelling.", "Wavevectors q are in the reciprocal axes of the conventional cell.", "The remaining notes are on the crystal's structure and ground state.", "The gap in r²SCAN+rVV10 is typically 20 to 30% too narrow, by our tests."], "caution": "Some of these results are doubtful; see the notes after them.", "values": {"conductivity_W_per_m_K": 4.8, "conductivity_by_axis_W_per_m_K": {"a": 6.6, "b": 6.6, "c": 1.2}, "isotopically_pure_conductivity_W_per_m_K": 4.9, "conductivity_in_100_nm_grains_W_per_m_K": 3.0, "conductivity_by_axis_within_one_100_nm_grain_W_per_m_K": {"a": 4.2, "b": 4.2, "c": 0.63}, "frequency_below_which_heat_is_carried_in_100_nm_grains_cm-1": {"50%": 52, "90%": 105}, "percent_of_heat_by_the_lowest_three_branches_in_100_nm_grains": 69, "lattice_thermal_diffusivity_mm2_per_s": 3.1, "isochoric_heat_capacity_MJ_per_m3_K": 1.57, "heat_carriers": {"median_free_path_nm": 54, "median_speed_km_per_s": 2.4, "median_lifetime_ps": 18, "percent_of_heat_capacity_that_carries_half_the_heat": 1.3}, "heat_carriers_along_the_best_direction": {"median_speed_km_per_s": 2.1, "median_lifetime_ps": 17, "percent_of_heat_capacity_that_carries_half_the_heat": 0.86}, "heat_carriers_along_the_worst_direction": {"median_speed_km_per_s": 1.5, "median_lifetime_ps": 46, "percent_of_heat_capacity_that_carries_half_the_heat": 0.1}, "frequency_below_which_heat_is_carried_cm-1": {"50%": 46, "90%": 82}, "percent_of_heat_by_frequency_cm-1": {"0 to 20": 12, "20 to 40": 28, "40 to 60": 33, "60 to 80": 15, "80 to 100": 4, "100 to 120": 4, "over 120": 4}, "percent_of_heat_by_branch": {"1": 24, "2": 25, "3": 28, "4": 14, "5": 0, "6": 1, "7 to 30": 9}, "modes_that_carry_the_most_heat": [{"branch": 3, "at": "q = (1/11, 0, 0)", "equivalent_wavevectors": 6, "frequency_cm-1": 27, "speed_km_per_s": 4.7, "lifetime_ps": 45, "percent_of_heat": 3.7}, {"branch": 3, "at": "q = (1/11, 0, 1/3)", "equivalent_wavevectors": 6, "frequency_cm-1": 28, "speed_km_per_s": 4.5, "lifetime_ps": 41, "percent_of_heat": 2.7}, {"branch": 3, "at": "q = (0, 1/11, 1/3)", "equivalent_wavevectors": 6, "frequency_cm-1": 28, "speed_km_per_s": 4.5, "lifetime_ps": 40, "percent_of_heat": 2.6}, {"branch": 2, "at": "q = (1/11, 0, 0)", "equivalent_wavevectors": 6, "frequency_cm-1": 16, "speed_km_per_s": 3.0, "lifetime_ps": 66, "percent_of_heat": 2.2}, {"branch": 3, "at": "q = (1/11, 1/11, 1/3)", "equivalent_wavevectors": 6, "frequency_cm-1": 45, "speed_km_per_s": 4.3, "lifetime_ps": 30, "percent_of_heat": 1.5}, {"branch": 2, "at": "q = (0, 1/11, 1/3)", "equivalent_wavevectors": 6, "frequency_cm-1": 18, "speed_km_per_s": 2.8, "lifetime_ps": 58, "percent_of_heat": 1.5}, {"branch": 2, "at": "q = (1/11, 0, 1/3)", "equivalent_wavevectors": 6, "frequency_cm-1": 18, "speed_km_per_s": 2.8, "lifetime_ps": 58, "percent_of_heat": 1.5}, {"branch": 1, "at": "q = (1/11, 0, 1/3)", "equivalent_wavevectors": 6, "frequency_cm-1": 16, "speed_km_per_s": 2.1, "lifetime_ps": 91, "percent_of_heat": 1.4}], "heat_capacity_weighted_anharmonic_linewidth_percent_of_frequency": 1.6, "cubic_forces_at_classical_thermal_displacements_percent_of_harmonic": 16, "four_phonon_percent_of_heat_carrying_phonons_scattering": 8, "tunnelling_percent_of_conductivity": 2}, "structure": {"cell": {"a": 6.394, "c": 20.234}, "sites": [["Mg", "6c", 0, 0, 0.1678], ["P", "6c", 0, 0, 0.4451], ["Se", "18f", 0.0016, 0.3384, 0.2514]], "relaxed_in": "r²SCAN+rVV10", "starting_structure": "a measured one from the Crystallography Open Database"}, "ground_state": {"method": "r²SCAN+rVV10", "program": "dft", "energy_above_hull_meV_per_atom": 0, "magnetic_order": "none"}, "notes_on_the_results": {"notes": ["The conductivity would be 9% higher without four-phonon scattering, and 3% lower in the relaxation-time approximation.", "Our own correction for the longest sound waves, which phono3py's mesh samples poorly, gives 8% of the conductivity.", "Tunnelling isn't calculated again for the mean values without four-phonon scattering, with one isotope of each element and in grains, but is held at 0.11 W/(m K).", "By the fitted force constants, the lowest optical mode at Γ is 57 cm⁻¹, moving the atoms mostly perpendicular to c, with 86% of its kinetic energy on Se and 14% on Mg; and the lowest mode of the waves that double the cell, at q = (0, 0, 3/2), is 25 cm⁻¹, moving the atoms mostly perpendicular to c, with 81% of its kinetic energy on Se and 11% on P. Under 40 cm⁻¹ the fit can be off by tens of cm⁻¹, and can hide a weak instability.", "A separate calculation of its harmonic spectrum, by frozen waves, found no imaginary mode at its own wavevectors."]}, "run_times": {"this_property": ["Drawing of randomly displaced supercells: 1 s on 4 vCPUs (AMD EPYC).", "r²SCAN+rVV10 single point, 146 runs: from 10 s (30 atoms, 12 k-points) to 27 s (50 atoms, 9 k-points) on 16 vCPUs (AMD EPYC), summing to 39 min.", "r²SCAN DFPT permittivity and Born charges with their ground state (10 atoms, 81 k-points, further k-points of its own for the field's response): 40 s on 16 vCPUs (AMD EPYC).", "phono3py and FourPhonon, phonon Boltzmann transport with three-phonon scattering and randomly sampled four-phonon processes, after a fit of force constants to given forces (10 atoms, 1,089 three-phonon q-points): 3.8 min on 16 vCPUs (AMD EPYC).", "Together these used 12 vCPU-hours."]}}